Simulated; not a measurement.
{"film": "amorphous In–Zn oxide (In:Zn = 1:1)", "defect": "an oxygen vacancy", "series": "Oxygen vacancies in amorphous In–Zn oxide (In:Zn = 1:1), from site to site", "method": "Plane-wave PAW DFT in our DFT code, at the one k-point (¼, ¼, ¼) and at the film's own fixed lattice. r²SCAN found the structures, with the middle of a smooth cutoff at 330 eV in the searches and then at 540 eV. HSE06, DD-PBE0 and HISS are single points at those structures, at 510 eV. DD-PBE0 has 1/ε∞ = 0.248 of exact exchange, by the film's calculated ε∞, and HISS is a double range-separated hybrid. An even number of electrons was relaxed without spin, and then tested for a lower magnetic state in r²SCAN, but in the hybrids only at saddles with a narrow gap. \"HSE06, relaxed\" is no single point, but has each structure converged again in HSE06. At each charge DFT relaxed starting structures about the site, and for a full shell that stayed there a learned potential proposed more. The lowest form at the site was taken, which needn't be the lowest in the cell. Where hops were searched, it then settled, step by step, into any lower minimum that it reaches with its electrons kept, either over less than 0.2 eV or, if that minimum is no hop away, by a way no higher than its lowest hop. Values are for the settled form unless they say otherwise. A vacancy lies at that O site of the perfect film which is left over when all O are matched to those by the least movement, so it can move while trapped electrons stay on some of the same metals. An ionised one often settles at another site, and its main level then includes that move. Annealing, which wasn't done, would let an ionised one find lower sites and the glass close up further about it, and so raise its levels. A formation energy has the Fermi level at the conduction edge, counts O from ½O₂ and H from ½H₂ at rest, and has Kumagai and Oba's correction for a charge's images. A level (q/q′) is the Fermi level at which those charges tie. Levels are counted from the same method's conduction edge in the perfect cell, with its atoms at rest, so a negative one is in the gap and a positive one in the band. That edge is at Γ, from a 2×2×2 mesh. Electrons that spread over more than a quarter of the atoms are the band's, and give no value. Atoms' shares and charges, lengths and harmonic wavenumbers are r²SCAN's. A free energy adds the ideal gas and three modes for each atom that comes or goes, and no other change in the film's vibrations or edges. To see whether the glass itself had relaxed, each full shell's form was undone, with any missing O put back in the best of up to 25 holes. A form one hop away wasn't, and may include such a gain. It's the end of one of the lowest few hops, and others may end lower. In, Ga and Zn count as bonded to O within 2.65, 2.35 and 2.5 Å, and to H within 2.45, 2.2 and 2.25. A bond to O is broken or made if it passes that by 0.15 Å on both sides. Coordinates are in Å from the O, the vacant site, the H or the middle of two H.", "film's_making": "The film is modelled by 7 cubic, periodic and stoichiometric cells of 162 atoms, with no surface and no hydrogen of their own. A learned potential cooled each from a melt, at 10 K/ps from 1,900 to 700 K, at no pressure. 5 more of this film's cells were dropped for beginning to crystallise. r²SCAN relaxed the cells to zero pressure, though a cube keeps a shear stress of about 1 GPa, and aged them: it put a vacancy (neutral, and +2) or a proton at each O, or a hydride beside each metal atom, relaxed, undid that and relaxed again, and kept any form that was over 0.04 eV lower with no O–O or metal–metal bond. A wider search can still find lower ones. A sputtered or ALD film isn't made so, and its structure may differ.", "known_errors": "At 34 sites r²SCAN's search was repeated with twice the effort and another seed. Of their 60 forms, 49 kept their energy within 0.05 eV. Seven came out lower, by up to 0.4 eV (about 30% of r²SCAN's gap), and four higher, by up to 0.75. Forms in five compositions were relaxed again in cells eight times as large, in r²SCAN at the lower cutoff and with no new search. Some bare vacancies then gave their electrons to the band, and fell by 0.4 to 1.5 eV (30% of r²SCAN's gap or more), so the small cell can hold forms that a film wouldn't. They were all three neutral ones whose filled level lay within 0.3 eV of the conduction edge, three of 13 from there to 0.7, and seven of nine at +1 within 0.6, but none of 13 deeper forms. With electrons kept at the defect, 39 levels moved by 0.05 eV (root mean square; 4% of that gap), and 81 formation energies by 0.06, but 20 others, in which more than five atoms move over 0.5 Å, by 0.18 (15%). At the same structures, 16 r²SCAN levels differed in VASP by 0.04 eV, and 40 formation energies by 0.07 (root mean squares; 3 and 5% of the gap). From each method's conduction edge, 29 levels lay on average 0.57 eV higher in r²SCAN than in the RPA with G₀W₀'s edge, and 0.40 higher in HSE06 (19 and 14% of G₀W₀'s gap). DD-PBE0's and HISS's differed from the RPA's by 2 and 5% of it (root mean squares), though their gaps are 17% wider. Where the ionised vacancy barely stays at its site, how far it settles depends on the search. ", "lab_check": "We found no measured thermodynamic level or formation energy of this defect in an amorphous film, so those and their trends with composition are unchecked. In crystalline ZnO, each method makes the vacancy deep, with no stable +1 charge, as is observed. Its filled level's depth there was 32% (1.0 eV) less than its absorption peak's energy in HSE06, which misses our bar of 0.8 eV, and 9 to 11% less in DD-PBE0 and HISS. With no bar set, 53 neutral vacancies' filled levels in amorphous InGaZnO₄ were compared with the mean optical depths of states in two sorts of transistor, which were put down to vacancies only by comparison with DFT. On average HSE06's were 17 and 31% too shallow, DD-PBE0's 36 and 13% too deep, and HISS's within 15%. HSE06's gap of amorphous InGaZnO₄ is 21% under measured ones, and DD-PBE0's and HISS's are 8 to 9% over.", "cell": {"atoms": "In36 Zn36 O90", "side_Å": 12.76, "film's_density_g/cm³": 6.32}, "site": "cell 4, site 139 (In2Zn3), an O that was chosen at random, apart from its cell's others", "that_O_in_the_perfect_film": {"its_metals_(and_how_many_O_each_has)": "Zn at 1.95 Å (4 O), Zn at 2.06 Å (4 O), In at 2.14 Å (6 O), In at 2.47 Å (6 O), Zn at 2.50 Å (5 O)", "Bader_charge_e": -1.3, "electron's_potential_energy_over_the_mean_at_O_eV": -0.05, "atoms_within_3.5_Å_xyz": "O 0.00 0.00 0.00; Zn 1.46 0.70 1.09; Zn 0.57 -1.95 0.38; In 0.27 1.08 -1.83; In -1.33 -0.39 2.04; Zn -1.98 -0.93 -1.20; O -0.56 -2.66 -0.94; O 0.57 0.30 2.84; O -2.77 -0.92 0.58; O -1.77 0.80 -2.31; O 1.51 -0.69 -2.58; O -0.49 -2.32 2.10; O -1.75 1.72 2.00; O 3.17 0.30 0.21; O -0.36 3.12 -0.87; Zn -1.97 2.64 0.35; O 2.17 -2.08 1.38; O 1.59 2.59 1.65"}, "cell's_gap_eV": {"r²SCAN": 0.91, "HSE06": 1.94, "DD-PBE0": 2.61, "HISS": 2.85, "HSE06, relaxed": 2.01}, "calculated_static_permittivity_in_the_correction": 14.6, "charges": [{"charge": "+2", "starting_structures": "28, of which 6 went to another place or bonding", "has_settled_at_another_O_site": {"its_metals_(and_how_many_O_each_has)": "Zn at 1.95 Å (4 O), Zn at 1.96 Å (4 O), Zn at 1.96 Å (4 O), In at 2.28 Å (6 O)", "Bader_charge_e": -1.26, "electron's_potential_energy_over_the_mean_at_O_eV": -0.25}, "from_the_chosen_site_Å": 3.19, "film's_change": {"furthest_move": "O by 2.93 Å", "move_over_0.5_Å": "2 O and 1 Zn", "bonds_broken": "1 In–O and 5 Zn–O", "bonds_made": "1 In–O and 4 Zn–O"}, "atoms_within_3.5_Å_xyz": "O 0.33 0.65 1.54; Zn -1.64 0.49 1.06; Zn 1.29 1.72 0.23; Zn 0.10 -0.97 -2.27; In 0.73 -1.35 2.06; O -0.96 -2.32 1.16; O -2.90 -0.23 -0.15; O -1.17 2.05 -2.09; O 1.27 -2.33 -1.97; O -1.72 2.43 1.45; O 1.42 0.34 -3.05; O 3.12 1.26 0.33; Zn -2.57 -2.19 0.17; O 1.73 -2.79 0.91; O -1.71 -0.98 -2.82; O 0.74 3.39 -0.32", "formation_energy_eV": {"r²SCAN": 3.18, "HSE06": 3.25, "DD-PBE0": 3.85, "HISS": 4.15, "HSE06, relaxed": 3.29}, "of_which_the_images'_correction_in_r²SCAN_eV": 0.38, "a_lower_form_one_hop_away": {"hop": "the vacancy moves", "barrier_in_r²SCAN_eV": 0.33, "formation_energy_eV": {"r²SCAN": 2.57, "HSE06": 2.64, "DD-PBE0": 3.25, "HISS": 3.63, "HSE06, relaxed": 2.69}}, "formation_energy_at_the_chosen_site,_before_it_settles_eV": {"r²SCAN": 3.58, "HSE06": 3.73, "DD-PBE0": 4.34, "HISS": 4.78, "HSE06, relaxed": 3.78}}, {"charge": "+1", "starting_structures": "3", "trapped_electrons": {"of_the_highest_filled_level": "Zn with 3 O has 18% (and gains 0.26 e), In with 5 O has 16% (and gains 0.32 e)", "closest_of_those_metals": "Zn–In at 3.07 Å, against 3.17 in the perfect film"}, "film's_change": {"furthest_move": "Zn by 0.32 Å"}, "trapped_electrons'_Kohn–Sham_level_eV": {"r²SCAN": -0.42, "HSE06": -0.96, "DD-PBE0": -1.59, "HISS": -1.52, "HSE06, relaxed": -0.93}, "formation_energy_eV": {"r²SCAN": 3.65, "HSE06": 3.65, "DD-PBE0": 3.97, "HISS": 4.41, "HSE06, relaxed": 3.68}, "of_which_the_images'_correction_in_r²SCAN_eV": 0.12}, {"charge": "0", "starting_structures": "38", "trapped_electrons": {"of_the_highest_filled_level": "Zn with 3 O has 18% (and gains 0.46 e), In with 5 O has 16% (and gains 0.55 e)", "closest_of_those_metals": "Zn–In at 2.71 Å, against 3.17 in the perfect film"}, "film's_change": {"furthest_move": "Zn by 0.30 Å"}, "atoms_within_3.5_Å_xyz": "Zn 1.30 0.70 0.84; In 0.34 1.03 -1.68; Zn 0.60 -2.09 0.45; Zn -2.05 -0.93 -1.23; In -1.37 -0.45 2.17; O -0.55 -2.55 -0.92; O 0.58 0.28 2.70; O -2.70 -0.90 0.59; O -1.76 0.81 -2.22; O 1.57 -0.75 -2.60; O -1.75 1.68 1.98; O -0.46 -2.33 2.13; O 3.18 0.27 0.22; Zn -1.95 2.66 0.34; O -0.36 3.20 -0.88; O 2.19 -2.12 1.40; O 1.59 2.55 1.59", "trapped_electrons'_Kohn–Sham_level_eV": {"r²SCAN": -0.33, "HSE06": -0.88, "DD-PBE0": -1.51, "HISS": -1.35, "HSE06, relaxed": -0.94}, "formation_energy_eV": {"r²SCAN": 3.58, "HSE06": 3.33, "DD-PBE0": 3.34, "HISS": 3.75, "HSE06, relaxed": 3.32}}], "level_(+2/0)_from_the_conduction_edge_eV": {"r²SCAN": 0.2, "HSE06": 0.04, "DD-PBE0": -0.26, "HISS": -0.2, "HSE06, relaxed": 0.02}, "that_level_with_the_lower_forms_one_hop_away_eV": {"r²SCAN": 0.51, "HSE06": 0.34, "DD-PBE0": 0.05, "HISS": 0.06, "HSE06, relaxed": 0.32}, "stable_charge_at_the_conduction_edge,_before_any_hop": {"r²SCAN": "+2", "HSE06": "+2", "DD-PBE0": "0", "HISS": "0", "HSE06, relaxed": "+2"}, "those_methods_agree_on_it": false, "levels_with_every_charge_at_the_chosen_site_eV": {"(+2/0)": {"r²SCAN": 0.0, "HSE06": -0.2, "DD-PBE0": -0.5, "HISS": -0.52, "HSE06, relaxed": -0.23}, "(+2/+1)": {"r²SCAN": 0.07, "HSE06": -0.08, "DD-PBE0": -0.37, "HISS": -0.37, "HSE06, relaxed": -0.09}, "(+1/0)": {"r²SCAN": -0.07, "HSE06": -0.32, "DD-PBE0": -0.62, "HISS": -0.67, "HSE06, relaxed": -0.36}}, "correlation_energy_U_there,_the_second_electron's_level_less_the_first's_eV": {"r²SCAN": -0.14, "HSE06": -0.25, "DD-PBE0": -0.25, "HISS": -0.3, "HSE06, relaxed": -0.27}, "notes": ["At charge +1, in r²SCAN, the highest filled level lies over the conduction edge or within 0.6 eV of it, so in a larger cell the band may take its electrons.", "In DD-PBE0 and HISS, the other charge is the stable one after that hop."], "note_on_the_runs": "A run of rough relaxations has up to four, with the time of all and the steps of the longest.", "run_times": ["rough r²SCAN relaxations of a search, in our DFT code, 24 runs (161 to 162 atoms): 47 to 456 s each on 8 vCPUs (AMD EPYC).", "relaxations with a learned potential, and not DFT, 2 runs (161 atoms): 6 s each on one shared H100.", "r²SCAN relaxation and single point, in our DFT code, 4 runs (161 atoms): 212 to 447 s each on 8 vCPUs (AMD EPYC).", "single points in HSE06, DD-PBE0, HISS, with the search for lower states, in our DFT code, 5 runs (161 to 162 atoms): 43 to 169 s each on one H200.", "HSE06 relaxation and single point, in our DFT code, 5 runs (161 to 162 atoms): 19 to 58 s each on one H200.", "the molecule O₂ in each method, in our DFT code (2 atoms): 44 s on one H200.", "r²SCAN force constants by finite differences, in our DFT code (162 atoms): 237 s on 8 vCPUs (AMD EPYC).", "rough r²SCAN relaxations of a search, in our DFT code (162 atoms): 11 s on one H200.", "r²SCAN relaxation and single point, in our DFT code (162 atoms): 17 s on one H200.", "single points in r²SCAN, HSE06, DD-PBE0, HISS, with the search for lower states, in our DFT code (162 atoms): 127 s on one H200.", "single points in HSE06, with the search for lower states, in our DFT code (162 atoms): 40 s on one H200."]}